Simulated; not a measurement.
{"material": "amorphous Ta₀.₉Sr₀.₁O₁.₇₁N₀.₄₃ on InP", "family": "amorphous insulators on silicon, germanium and other cubic channels", "design": {"channel": "InP", "host": "Ta", "guest": "Sr", "share": 0.1, "nitrogen": 0.2}, "what": "one periodic stack of amorphous Ta₀.₉Sr₀.₁O₁.₇₁N₀.₄₃ and InP(001), with two interfaces", "formula": "In48Sr4Ta39N21O82P40", "method": "A stack is periodic, with two abrupt interfaces on InP(001), and has no native oxide, interlayer, hydrogen or fixed charge. Both of the channel's faces end in In. The insulator has just enough extra anions to take the electrons of the faces' cut bonds. The insulator was melted and quenched between the faces by the learned potential PET-MAD, with every mass set to 25 u, under restraints that keep the channel whole, its back bonds free of anions, the anions apart and the film unpolarised. Then r²SCAN relaxed it for up to about eight steps at one k-point, with the channel's inner planes held, and lined up the two sides by the potentials at their atoms. The insulator's edges are medians over 6 cells of the glass alone, which PET-MAD quenched and r²SCAN relaxed. They are from PBE0 with 1/ε∞ of exact exchange, in one snapshot of PET-MAD's zero-point and 300 K vibrations. The channel's edges are HSE06's at r²SCAN's lattice, with the valence edge raised as spin–orbit coupling raises r²SCAN's. The code is our DFT code, but for the channel's lattice and spin–orbit shift and the glass's ε∞, which are VASP's.", "check_against_measurements": {"summary": "This method failed its check, against internal photoemission from one group on 12 channels and photoemission from seven groups on silicon. Between channels, a change in the insulator's conduction edge over the channel's valence edge was 0.68 eV off (root mean square), where 0.5 was allowed and predicting no change gives 0.70. A change of insulator was 0.69 eV off for electrons, against 0.64, and 0.87 for holes, against 0.92. Without silica, both were about twice as far off as predicting no change. Against internal photoemission, the conduction edges of insulators other than silica lay 0.5 eV too low on silicon, on average, and 0.5 eV too high on germanium. Barriers for holes were 0.7 eV too high on average, and Al₂O₃'s and HfO₂'s on silicon 0.9 to 2.3 eV too high. Nine of the alloy channels weren't compared, SiGe among them. The channel's gap, which the barrier for electrons subtracts, is unchecked, as are the density, the permittivity and the bonds.", "properties": {}}, "caveats": ["The potential feels no long-range field, and it sets where the ions near the interface end up, and so the interface's dipole. Melting eight pairs again in r²SCAN moved their mean barriers by up to 0.7 eV, and the standard errors leave that out.", "A stack has a gap if r²SCAN gives it over 0.3 eV at its one k-point. The others are averaged in, and the mean is unsound if they are the majority.", "By our own rule, a cell is partly crystallised if its cations' strongest Bragg peak is over half a perfect crystal's. Glassy ones have 0.15 to 0.4 of it, and some lie between.", "The hybrid's gaps of these glasses can miss those of real films by about 2 eV either way. Silica's is 9.9 eV against a measured 8.9 (Afanas'ev and Stesmans, 2000)."], "this_stack": {"electron_barrier_ev": 1.242, "hole_barrier_ev": 1.787, "r2scan_gap_at_one_k_point_ev": 1.745}, "mean_of_all_stacks": {"electron_barrier_ev": 1.548, "hole_barrier_ev": 1.48, "percent_with_a_gap": 100.0}, "partly_crystallised": false, "strongest_bragg_peak_of_the_cations": 0.198, "mean_atom_of_the_channel_faces": {"bonds_to_insulator_anions": 2.562, "bonds_to_insulator_cations": 0.062, "bonds_along_the_face": 0.0, "share_with_under_four_bonds": 0.062}, "largest_force_left_ev_angstrom": 0.052, "quench_ps": 13.8, "structure_from_learned_potential": {"lattice_angstrom": [[11.81, 0.0, 0.0], [0.0, 11.81, 0.0], [0.0, 0.0, 33.235]], "sites_fractional": [["In", 0.9865, 0.0097, 0.4473], ["In", 0.248, 0.2518, 0.4344], ["In", 0.0101, 0.5281, 0.4459], ["In", 0.2299, 0.7589, 0.4538], ["In", 0.4869, 0.9515, 0.4585], ["In", 0.7654, 0.2709, 0.4387], ["In", 0.4781, 0.4951, 0.4429], ["In", 0.7792, 0.7848, 0.435], ["P", 0.122, 0.3858, 0.3956], ["P", 0.3839, 0.1087, 0.4051], ["P", 0.1241, 0.8862, 0.4036], ["P", 0.3712, 0.6398, 0.4007], ["P", 0.6192, 0.3785, 0.3983], ["P", 0.8728, 0.1284, 0.3963], ["P", 0.6181, 0.8816, 0.4015], ["P", 0.8748, 0.6262, 0.3985], ["In", 0.0038, 0.2536, 0.3541], ["In", 0.2524, 0.002, 0.3567], ["In", 0.0075, 0.7559, 0.3559], ["In", 0.2559, 0.5067, 0.3554], ["In", 0.497, 0.243, 0.3566], ["In", 0.7481, 0.0032, 0.3541], ["In", 0.4997, 0.7483, 0.3551], ["In", 0.7479, 0.4988, 0.3543], ["P", 0.125, 0.125, 0.3109], ["P", 0.375, 0.375, 0.3109], ["P", 0.125, 0.625, 0.3109], ["P", 0.375, 0.875, 0.3109], ["P", 0.625, 0.125, 0.3109], ["P", 0.875, 0.375, 0.3109], ["P", 0.625, 0.625, 0.3109], ["P", 0.875, 0.875, 0.3109], ["In", 0.0, 0.0, 0.2665], ["In", 0.25, 0.25, 0.2665], ["In", 0.0, 0.5, 0.2665], ["In", 0.25, 0.75, 0.2665], ["In", 0.5, 0.0, 0.2665], ["In", 0.75, 0.25, 0.2665], ["In", 0.5, 0.5, 0.2665], ["In", 0.75, 0.75, 0.2665], ["P", 0.125, 0.375, 0.2221], ["P", 0.375, 0.125, 0.2221], ["P", 0.125, 0.875, 0.2221], ["P", 0.375, 0.625, 0.2221], ["P", 0.625, 0.375, 0.2221], ["P", 0.875, 0.125, 0.2221], ["P", 0.625, 0.875, 0.2221], ["P", 0.875, 0.625, 0.2221], ["In", 0.0, 0.25, 0.1777], ["In", 0.25, 0.0, 0.1777], ["In", 0.0, 0.75, 0.1777], ["In", 0.25, 0.5, 0.1777], ["In", 0.5, 0.25, 0.1777], ["In", 0.75, 0.0, 0.1777], ["In", 0.5, 0.75, 0.1777], ["In", 0.75, 0.5, 0.1777], ["P", 0.125, 0.125, 0.1333], ["P", 0.375, 0.375, 0.1333], ["P", 0.125, 0.625, 0.1333], ["P", 0.375, 0.875, 0.1333], ["P", 0.625, 0.125, 0.1333], ["P", 0.875, 0.375, 0.1333], ["P", 0.625, 0.625, 0.1333], ["P", 0.875, 0.875, 0.1333], ["In", 0.0051, 0.9975, 0.09], ["In", 0.2469, 0.2524, 0.0879], ["In", 0.9988, 0.5041, 0.0872], ["In", 0.2529, 0.7467, 0.0883], ["In", 0.5064, 0.9899, 0.0906], ["In", 0.7545, 0.2484, 0.0896], ["In", 0.5021, 0.4995, 0.0892], ["In", 0.7601, 0.7383, 0.0878], ["P", 0.1353, 0.3916, 0.0428], ["P", 0.3724, 0.11, 0.0492], ["P", 0.1392, 0.8849, 0.0459], ["P", 0.3909, 0.6337, 0.0449], ["P", 0.639, 0.3839, 0.0454], ["P", 0.8867, 0.1289, 0.0465], ["P", 0.6301, 0.8642, 0.0473], ["P", 0.8891, 0.6297, 0.0379], ["In", 0.006, 0.2679, 0.0024], ["In", 0.2815, 0.9861, 0.9928], ["In", 0.0071, 0.7963, 0.9962], ["In", 0.2876, 0.5032, 0.9977], ["In", 0.5151, 0.236, 0.016], ["In", 0.7638, 0.9896, 0.0087], ["In", 0.5328, 0.7412, 0.9921], ["In", 0.7677, 0.4959, 0.9924], ["O", 0.495, 0.2831, 0.5383], ["O", 0.2585, 0.3388, 0.9081], ["O", 0.9228, 0.3649, 0.4583], ["Ta", 0.7947, 0.2272, 0.719], ["O", 0.1718, 0.0926, 0.8844], ["Sr", 0.6148, 0.0451, 0.6425], ["O", 0.2399, 0.4248, 0.7025], ["Ta", 0.051, 0.6278, 0.6606], ["O", 0.9278, 0.292, 0.5423], ["O", 0.7418, 0.8966, 0.6081], ["Ta", 0.0145, 0.848, 0.7928], ["O", 0.9567, 0.6175, 0.5069], ["Ta", 0.1085, 0.3356, 0.8003], ["O", 0.1151, 0.168, 0.4666], ["O", 0.4755, 0.3192, 0.9368], ["O", 0.1149, 0.8038, 0.5021], ["O", 0.8434, 0.2946, 0.8816], ["Ta", 0.2581, 0.5003, 0.4972], ["O", 0.882, 0.3639, 0.9742], ["O", 0.5387, 0.9859, 0.8775], ["O", 0.6826, 0.2213, 0.6703], ["N", 0.6943, 0.4048, 0.9399], ["O", 0.4376, 0.4613, 0.8801], ["N", 0.4006, 0.0923, 0.9482], ["Ta", 0.2837, 0.7336, 0.9338], ["Ta", 0.1848, 0.5796, 0.8063], ["Sr", 0.8004, 0.1304, 0.84], ["Ta", 0.5596, 0.0482, 0.9384], ["Ta", 0.6372, 0.4913, 0.7538], ["Ta", 0.5666, 0.3344, 0.6792], ["O", 0.7949, 0.1856, 0.7706], ["O", 0.8137, 0.7656, 0.5571], ["Ta", 0.9672, 0.7757, 0.5153], ["O", 0.4372, 0.6911, 0.7119], ["N", 0.2255, 0.401, 0.8303], ["O", 0.1724, 0.1155, 0.6068], ["N", 0.7254, 0.2556, 0.4999], ["Ta", 0.2096, 0.8136, 0.7116], ["Ta", 0.0641, 0.0631, 0.8403], ["O", 0.5231, 0.755, 0.8363], ["N", 0.6289, 0.8804, 0.6985], ["N", 0.5854, 0.8869, 0.9469], ["N", 0.8608, 0.8811, 0.9696], ["N", 0.8365, 0.826, 0.7565], ["N", 0.2828, 0.3521, 0.6063], ["O", 0.9641, 0.0433, 0.8861], ["O", 0.7239, 0.8167, 0.8854], ["O", 0.1211, 0.9678, 0.9583], ["O", 0.5604, 0.9612, 0.5729], ["N", 0.6768, 0.171, 0.5727], ["Ta", 0.2669, 0.4868, 0.8811], ["Ta", 0.31, 0.5072, 0.6003], ["N", 0.281, 0.5702, 0.9369], ["Sr", 0.0028, 0.488, 0.5635], ["Ta", 0.6772, 0.8667, 0.5502], ["Ta", 0.5246, 0.1242, 0.5535], ["N", 0.0293, 0.2104, 0.8244], ["O", 0.5849, 0.7033, 0.5616], ["O", 0.1584, 0.7333, 0.7957], ["O", 0.9129, 0.1308, 0.4881], ["Sr", 0.318, 0.8367, 0.8227], ["O", 0.9524, 0.6278, 0.7066], ["Ta", 0.7957, 0.271, 0.9311], ["Ta", 0.344, 0.5425, 0.7103], ["O", 0.9096, 0.6855, 0.9179], ["Ta", 0.3292, 0.2485, 0.9469], ["O", 0.4262, 0.7613, 0.907], ["O", 0.2965, 0.5579, 0.7647], ["N", 0.4373, 0.245, 0.6662], ["O", 0.3504, 0.7405, 0.5752], ["O", 0.1014, 0.7891, 0.6538], ["Ta", 0.7883, 0.7717, 0.9365], ["Ta", 0.8831, 0.8225, 0.6119], ["O", 0.196, 0.6531, 0.7033], ["O", 0.1226, 0.3822, 0.5036], ["N", 0.5511, 0.5058, 0.8001], ["O", 0.2135, 0.5274, 0.5524], ["N", 0.3263, 0.6103, 0.8415], ["N", 0.1168, 0.5777, 0.8675], ["Ta", 0.8602, 0.6616, 0.7517], ["O", 0.4922, 0.4668, 0.7151], ["Ta", 0.0088, 0.2717, 0.493], ["Ta", 0.3085, 0.214, 0.6298], ["N", 0.4571, 0.5106, 0.5763], ["O", 0.1736, 0.2254, 0.6689], ["Ta", 0.5503, 0.4696, 0.9271], ["O", 0.9649, 0.9617, 0.6333], ["Ta", 0.6295, 0.362, 0.5278], ["O", 0.3585, 0.5613, 0.6522], ["N", 0.897, 0.8581, 0.4727], ["O", 0.9514, 0.089, 0.5646], ["Ta", 0.0705, 0.0896, 0.9296], ["Ta", 0.8083, 0.1494, 0.5381], ["Ta", 0.5778, 0.7281, 0.6921], ["O", 0.3715, 0.8342, 0.4868], ["O", 0.0594, 0.4814, 0.784], ["O", 0.6872, 0.1475, 0.9167], ["O", 0.4093, 0.1272, 0.5936], ["O", 0.1774, 0.6267, 0.6165], ["O", 0.7853, 0.5331, 0.7741], ["O", 0.5961, 0.5925, 0.8895], ["O", 0.1659, 0.195, 0.961], ["O", 0.6981, 0.4684, 0.566], ["Ta", 0.2406, 0.7852, 0.6161], ["Ta", 0.5922, 0.5587, 0.5964], ["O", 0.9406, 0.6588, 0.6192], ["Ta", 0.1038, 0.3347, 0.6969], ["O", 0.004, 0.808, 0.8512], ["O", 0.3104, 0.8553, 0.748], ["O", 0.1909, 0.9033, 0.5861], ["O", 0.9616, 0.6816, 0.7915], ["Ta", 0.4444, 0.731, 0.5268], ["N", 0.6729, 0.3464, 0.7306], ["O", 0.5078, 0.5588, 0.9697], ["O", 0.7027, 0.6737, 0.9686], ["O", 0.0589, 0.4655, 0.6596], ["O", 0.9389, 0.2926, 0.7053], ["O", 0.3364, 0.8179, 0.9787], ["O", 0.5957, 0.678, 0.64], ["O", 0.0735, 0.8639, 0.7363], ["O", 0.3412, 0.3269, 0.9959], ["O", 0.146, 0.9519, 0.8092], ["O", 0.5957, 0.4621, 0.4885], ["Ta", 0.492, 0.5903, 0.8436], ["O", 0.9365, 0.1703, 0.95], ["O", 0.679, 0.6382, 0.7225], ["O", 0.6014, 0.4447, 0.6406], ["O", 0.1425, 0.278, 0.7488], ["O", 0.2078, 0.7944, 0.8874], ["O", 0.5015, 0.0723, 0.5017], ["O", 0.1108, 0.7298, 0.9491], ["Ta", 0.5632, 0.8344, 0.8874], ["Ta", 0.0613, 0.0118, 0.5931], ["O", 0.8048, 0.061, 0.7019], ["O", 0.3061, 0.8493, 0.6622], ["O", 0.3393, 0.3864, 0.4653], ["O", 0.8482, 0.8081, 0.6696], ["O", 0.755, 0.9914, 0.5284], ["O", 0.6202, 0.0999, 0.9894], ["N", 0.1718, 0.5888, 0.4629], ["Ta", 0.7872, 0.9035, 0.7091], ["N", 0.397, 0.6018, 0.5], ["Ta", 0.0586, 0.7112, 0.8909], ["O", 0.583, 0.8276, 0.5033], ["O", 0.9927, 0.8605, 0.5683], ["O", 0.9378, 0.984, 0.8085]]}, "structure_after_r2scan": {"lattice_angstrom": [[11.81, 0.0, 0.0], [0.0, 11.81, 0.0], [0.0, 0.0, 33.235]], "sites_fractional": [["In", 0.9795, 0.0096, 0.4472], ["In", 0.2414, 0.2481, 0.435], ["In", 0.0058, 0.5257, 0.445], ["In", 0.2208, 0.7582, 0.4537], ["In", 0.4791, 0.9474, 0.4583], ["In", 0.7592, 0.2707, 0.4383], ["In", 0.4709, 0.4939, 0.4429], ["In", 0.7736, 0.7819, 0.4342], ["P", 0.1192, 0.384, 0.3954], ["P", 0.3805, 0.1079, 0.4058], ["P", 0.1191, 0.8872, 0.4036], ["P", 0.367, 0.641, 0.4012], ["P", 0.6133, 0.3792, 0.3983], ["P", 0.8682, 0.1279, 0.3961], ["P", 0.6138, 0.8813, 0.4014], ["P", 0.8712, 0.6247, 0.3978], ["In", 0.0012, 0.2512, 0.354], ["In", 0.2509, 0.0007, 0.3568], ["In", 0.0055, 0.7549, 0.356], ["In", 0.2548, 0.5055, 0.3557], ["In", 0.4945, 0.241, 0.3566], ["In", 0.7461, 0.0009, 0.354], ["In", 0.4978, 0.7462, 0.3551], ["In", 0.7448, 0.496, 0.354], ["P", 0.125, 0.125, 0.3109], ["P", 0.375, 0.375, 0.3109], ["P", 0.125, 0.625, 0.3109], ["P", 0.375, 0.875, 0.3109], ["P", 0.625, 0.125, 0.3109], ["P", 0.875, 0.375, 0.3109], ["P", 0.625, 0.625, 0.3109], ["P", 0.875, 0.875, 0.3109], ["In", 0.0, 0.0, 0.2665], ["In", 0.25, 0.25, 0.2665], ["In", 0.0, 0.5, 0.2665], ["In", 0.25, 0.75, 0.2665], ["In", 0.5, 0.0, 0.2665], ["In", 0.75, 0.25, 0.2665], ["In", 0.5, 0.5, 0.2665], ["In", 0.75, 0.75, 0.2665], ["P", 0.125, 0.375, 0.2221], ["P", 0.375, 0.125, 0.2221], ["P", 0.125, 0.875, 0.2221], ["P", 0.375, 0.625, 0.2221], ["P", 0.625, 0.375, 0.2221], ["P", 0.875, 0.125, 0.2221], ["P", 0.625, 0.875, 0.2221], ["P", 0.875, 0.625, 0.2221], ["In", 0.0, 0.25, 0.1777], ["In", 0.25, 0.0, 0.1777], ["In", 0.0, 0.75, 0.1777], ["In", 0.25, 0.5, 0.1777], ["In", 0.5, 0.25, 0.1777], ["In", 0.75, 0.0, 0.1777], ["In", 0.5, 0.75, 0.1777], ["In", 0.75, 0.5, 0.1777], ["P", 0.125, 0.125, 0.1333], ["P", 0.375, 0.375, 0.1333], ["P", 0.125, 0.625, 0.1333], ["P", 0.375, 0.875, 0.1333], ["P", 0.625, 0.125, 0.1333], ["P", 0.875, 0.375, 0.1333], ["P", 0.625, 0.625, 0.1333], ["P", 0.875, 0.875, 0.1333], ["In", 0.0029, 0.9984, 0.09], ["In", 0.2444, 0.2536, 0.088], ["In", 0.0008, 0.5024, 0.0856], ["In", 0.2517, 0.7481, 0.0876], ["In", 0.5027, 0.9943, 0.0919], ["In", 0.7538, 0.2485, 0.0899], ["In", 0.5009, 0.5015, 0.0891], ["In", 0.7598, 0.7374, 0.0877], ["P", 0.1389, 0.3904, 0.04], ["P", 0.3615, 0.1034, 0.0504], ["P", 0.1295, 0.8804, 0.0448], ["P", 0.3911, 0.6349, 0.0429], ["P", 0.6322, 0.3786, 0.0459], ["P", 0.8827, 0.1274, 0.0456], ["P", 0.6298, 0.8715, 0.05], ["P", 0.8796, 0.6224, 0.0368], ["In", 0.0002, 0.2667, 0.002], ["In", 0.2652, 0.9825, 0.9926], ["In", 0.9915, 0.7887, 0.9965], ["In", 0.3019, 0.4955, 0.9942], ["In", 0.5054, 0.2289, 0.0196], ["In", 0.7571, 0.9911, 0.007], ["In", 0.5201, 0.7641, 0.9965], ["In", 0.7509, 0.4865, 0.9916], ["O", 0.4808, 0.2787, 0.5374], ["O", 0.2376, 0.3377, 0.9116], ["O", 0.9172, 0.3621, 0.4573], ["Ta", 0.7831, 0.2238, 0.7186], ["O", 0.1564, 0.0845, 0.883], ["Sr", 0.6042, 0.0444, 0.6424], ["O", 0.2289, 0.4228, 0.7031], ["Ta", 0.039, 0.6243, 0.6607], ["O", 0.9159, 0.2923, 0.5416], ["O", 0.7333, 0.894, 0.6083], ["Ta", 0.9927, 0.8404, 0.7926], ["O", 0.948, 0.6172, 0.5066], ["Ta", 0.0902, 0.33, 0.7998], ["O", 0.1071, 0.1651, 0.4674], ["O", 0.466, 0.2808, 0.9245], ["O", 0.1069, 0.8024, 0.5025], ["O", 0.8355, 0.2879, 0.881], ["Ta", 0.2518, 0.4989, 0.4972], ["O", 0.8711, 0.3586, 0.9745], ["O", 0.5313, 0.9869, 0.8773], ["O", 0.6698, 0.2209, 0.6704], ["N", 0.6815, 0.3894, 0.9393], ["O", 0.4159, 0.4461, 0.8773], ["N", 0.3822, 0.0745, 0.9487], ["Ta", 0.2615, 0.7323, 0.9336], ["Ta", 0.1706, 0.5735, 0.8062], ["Sr", 0.7819, 0.1254, 0.84], ["Ta", 0.5435, 0.0477, 0.938], ["Ta", 0.6232, 0.4857, 0.755], ["Ta", 0.5537, 0.3334, 0.6795], ["O", 0.7821, 0.1803, 0.7699], ["O", 0.8051, 0.7647, 0.5568], ["Ta", 0.9588, 0.7749, 0.5146], ["O", 0.4235, 0.6909, 0.7116], ["N", 0.2059, 0.3927, 0.8308], ["O", 0.1611, 0.1136, 0.6074], ["N", 0.7144, 0.2546, 0.4989], ["Ta", 0.1948, 0.8115, 0.7121], ["Ta", 0.0452, 0.0566, 0.8398], ["O", 0.5104, 0.7461, 0.8377], ["N", 0.6192, 0.8758, 0.6986], ["N", 0.5657, 0.8859, 0.9471], ["N", 0.8408, 0.8679, 0.9698], ["N", 0.8242, 0.8203, 0.7556], ["N", 0.2679, 0.3504, 0.6062], ["O", 0.947, 0.0399, 0.8858], ["O", 0.7029, 0.8015, 0.8879], ["O", 0.1007, 0.9549, 0.9572], ["O", 0.5526, 0.961, 0.5738], ["N", 0.6635, 0.1728, 0.5713], ["Ta", 0.2494, 0.4782, 0.8816], ["Ta", 0.2987, 0.5048, 0.6004], ["N", 0.2717, 0.5708, 0.9355], ["Sr", 0.9938, 0.4858, 0.563], ["Ta", 0.6684, 0.8662, 0.5504], ["Ta", 0.51, 0.1225, 0.5534], ["N", 0.0103, 0.2023, 0.8221], ["O", 0.5744, 0.7008, 0.5619], ["O", 0.1385, 0.7248, 0.7958], ["O", 0.903, 0.1301, 0.4885], ["Sr", 0.2978, 0.8302, 0.8247], ["O", 0.9393, 0.623, 0.7063], ["Ta", 0.7893, 0.2619, 0.9306], ["Ta", 0.3317, 0.5416, 0.7107], ["O", 0.8894, 0.6695, 0.9196], ["Ta", 0.3193, 0.2339, 0.9443], ["O", 0.3976, 0.7766, 0.9035], ["O", 0.2852, 0.5548, 0.7651], ["N", 0.423, 0.2451, 0.6668], ["O", 0.3412, 0.7388, 0.5761], ["O", 0.0874, 0.7851, 0.6536], ["Ta", 0.7679, 0.7556, 0.9379], ["Ta", 0.8746, 0.82, 0.6115], ["O", 0.1836, 0.6507, 0.7033], ["O", 0.1142, 0.3809, 0.5044], ["N", 0.5387, 0.499, 0.8018], ["O", 0.2057, 0.5268, 0.5523], ["N", 0.3094, 0.6043, 0.842], ["N", 0.1001, 0.5708, 0.8673], ["Ta", 0.8436, 0.6539, 0.7508], ["O", 0.4814, 0.4663, 0.7155], ["Ta", 0.0007, 0.2706, 0.493], ["Ta", 0.296, 0.2126, 0.6302], ["N", 0.4478, 0.5054, 0.5772], ["O", 0.1637, 0.2218, 0.67], ["Ta", 0.5336, 0.4384, 0.924], ["O", 0.9573, 0.9593, 0.6337], ["Ta", 0.6176, 0.3567, 0.5285], ["O", 0.3449, 0.5586, 0.6524], ["N", 0.8907, 0.8573, 0.4718], ["O", 0.9383, 0.0911, 0.5658], ["Ta", 0.0577, 0.0801, 0.9292], ["Ta", 0.7978, 0.1499, 0.5379], ["Ta", 0.5658, 0.7238, 0.6924], ["O", 0.3625, 0.8315, 0.4874], ["O", 0.0458, 0.4764, 0.7822], ["O", 0.6831, 0.1391, 0.9172], ["O", 0.3978, 0.1238, 0.5949], ["O", 0.1661, 0.6245, 0.6165], ["O", 0.7727, 0.5228, 0.7735], ["O", 0.5687, 0.5791, 0.8931], ["O", 0.1585, 0.1788, 0.9612], ["O", 0.688, 0.465, 0.5663], ["Ta", 0.2289, 0.783, 0.6165], ["Ta", 0.583, 0.5556, 0.5963], ["O", 0.9294, 0.6555, 0.6189], ["Ta", 0.0935, 0.3316, 0.6977], ["O", 0.9788, 0.7971, 0.8511], ["O", 0.2932, 0.8506, 0.7495], ["O", 0.1793, 0.9012, 0.5867], ["O", 0.9426, 0.6737, 0.7911], ["Ta", 0.4349, 0.7306, 0.5274], ["N", 0.6588, 0.3414, 0.7311], ["O", 0.4793, 0.4901, 0.971], ["O", 0.6724, 0.6649, 0.9705], ["O", 0.0495, 0.4622, 0.6599], ["O", 0.9279, 0.2903, 0.7062], ["O", 0.3193, 0.8117, 0.9787], ["O", 0.5885, 0.6725, 0.6406], ["O", 0.0571, 0.8582, 0.7366], ["O", 0.3448, 0.3103, 0.9919], ["O", 0.1253, 0.9423, 0.8094], ["O", 0.5842, 0.4571, 0.4894], ["Ta", 0.4753, 0.5825, 0.8448], ["O", 0.9283, 0.165, 0.9507], ["O", 0.664, 0.6351, 0.7246], ["O", 0.5906, 0.4419, 0.641], ["O", 0.1349, 0.2732, 0.7492], ["O", 0.1805, 0.7896, 0.887], ["O", 0.4856, 0.0657, 0.5027], ["O", 0.0919, 0.7192, 0.949], ["Ta", 0.5433, 0.8339, 0.8875], ["Ta", 0.0498, 0.0109, 0.5928], ["O", 0.7919, 0.059, 0.7007], ["O", 0.2908, 0.849, 0.663], ["O", 0.3315, 0.3847, 0.4653], ["O", 0.8385, 0.8057, 0.6692], ["O", 0.7442, 0.9911, 0.5284], ["O", 0.6039, 0.096, 0.9894], ["N", 0.1661, 0.5873, 0.4628], ["Ta", 0.777, 0.9009, 0.7084], ["N", 0.3888, 0.6005, 0.5008], ["Ta", 0.0369, 0.702, 0.8908], ["O", 0.5739, 0.8264, 0.5038], ["O", 0.9809, 0.863, 0.5673], ["O", 0.9172, 0.9764, 0.8091]]}, "definitions": "The barrier for holes is the channel's valence edge less the insulator's, and that for electrons is the insulator's conduction edge less the channel's. By our own rule, the glass's valence edge passes over one filled level for every 20 anions, which in oxides usually puts it 0.2 to 0.7 eV under the highest, and with nitrogen can put it further. Its conduction edge passes over up to as many empty levels that are spread over fewer than ten atoms.", "run_times": ["r²SCAN and HSE06 on the channel's crystal in our DFT code (8 atoms): 28 s on 16 vCPUs (AMD EPYC).", "melt, quench and vibrations of the glass with PET-MAD, 6 runs (94 atoms): 1,046 to 1,447 s each on 4 vCPUs (Intel Xeon).", "r²SCAN relaxation of the glass in our DFT code, 6 runs (94 atoms): 222 to 1,419 s each on 16 vCPUs (Intel Xeon).", "levels of the glass in our DFT code, once with HSE06 and twice with dielectric-dependent PBE0, 6 runs (94 atoms): 174 to 689 s each on 16 vCPUs (AMD EPYC, Intel Xeon).", "melt and quench of the insulator on the channel with PET-MAD, 10 runs (234 atoms): 717 to 6,913 s each on 16 vCPUs (AMD EPYC, Intel Xeon).", "r²SCAN relaxation of the stack in our DFT code, 10 runs (234 atoms): 227 to 833 s each on 16 vCPUs (AMD EPYC, Intel Xeon)."]}